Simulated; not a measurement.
{"formula": "Mn2TiV3(PO4)6", "space_group": "P1", "property": "band gap", "method": {"name": "HSE06, without phonons or spin–orbit coupling", "program": "dft", "known_error": "In our tests on 44 magnetic insulators of 3d metals, HSE06 missed the measured gap, mostly an edge of absorption, by 0.7 eV on average, and was usually too wide."}, "notes": ["Whether the gap is direct is judged in the zone of the magnetic cell, which is twice as large as the crystal's primitive cell and folds its bands.", "HSE06 can hold up moments and open a false gap in a compound that is really a metal, as many with one d electron or a mixed valence are.", "The remaining notes are on the crystal's structure and ground state.", "r²SCAN+U can choose the wrong magnetic order, or give one to a crystal that really has none.", "With a U, an order of the d orbitals can distort a crystal far more than it really does."], "caution": "The crystal's structure or ground state is in some doubt; see the notes after the results.", "structure": {"cell": {"a": 8.528, "b": 8.539, "c": 8.549, "alpha": 90.21, "beta": 119.85, "gamma": 119.78}, "sites": [["Mn", "1a", 0, 0, 0], ["Mn", "1a", 0.0016, 0.4973, 0.4994], ["Ti", "1a", 0.7079, 0.6437, 0.3533], ["V", "1a", 0.2806, 0.8566, 0.1385], ["V", "1a", 0.2888, 0.3513, 0.6439], ["V", "1a", 0.7183, 0.1416, 0.8586], ["P", "1a", 0.2072, 0.457, 0.2518], ["P", "1a", 0.2088, 0.9561, 0.4589], ["P", "1a", 0.4956, 0.7473, 0.9546], ["P", "1a", 0.5, 0.249, 0.0397], ["P", "1a", 0.7892, 0.0424, 0.5388], ["P", "1a", 0.7901, 0.5375, 0.7484], ["O", "1a", 0.0203, 0.7607, 0.4346], ["O", "1a", 0.0377, 0.2635, 0.0903], ["O", "1a", 0.1778, 0.4317, 0.4175], ["O", "1a", 0.1778, 0.9475, 0.2649], ["O", "1a", 0.1851, 0.1163, 0.503], ["O", "1a", 0.1859, 0.6162, 0.1993], ["O", "1a", 0.3142, 0.0879, 0.0475], ["O", "1a", 0.325, 0.5815, 0.7611], ["O", "1a", 0.3695, 0.8039, 0.9874], ["O", "1a", 0.3867, 0.3174, 0.8799], ["O", "1a", 0.4219, 0.9902, 0.6167], ["O", "1a", 0.4348, 0.5046, 0.3175], ["O", "1a", 0.5633, 0.4928, 0.6814], ["O", "1a", 0.577, 0.0112, 0.379], ["O", "1a", 0.6089, 0.6821, 0.1168], ["O", "1a", 0.6247, 0.1915, 0.0066], ["O", "1a", 0.6736, 0.4136, 0.2347], ["O", "1a", 0.6803, 0.91, 0.9466], ["O", "1a", 0.8077, 0.8804, 0.4925], ["O", "1a", 0.8163, 0.3817, 0.8085], ["O", "1a", 0.8196, 0.0517, 0.7323], ["O", "1a", 0.822, 0.5594, 0.5843], ["O", "1a", 0.9619, 0.7318, 0.9108], ["O", "1a", 0.9801, 0.2366, 0.5646]], "relaxed_in": "r²SCAN+U (U = 1.7 eV on Mn, 1.4 eV on Ti and 1 eV on V)", "starting_structure": "a calculated one from the Materials Project"}, "values": {"band_gap_eV": 1.79, "gap_type": "direct", "least_direct_gap_eV": 1.79, "sizes_of_the_largest_moments_within_atomic_spheres_μB": {"Mn": 4.36, "V": 1.52}}, "ground_state": {"method": "r²SCAN+U", "program": "dft", "energy_above_hull_meV_per_atom": 5, "band_gap_eV": 0.46, "magnetic_order": "antiferromagnetic", "kind_of_order_is_decided_in_this_method": false}, "notes_on_the_results": {"notes": ["The remaining notes are on the crystal's structure and ground state.", "The crystal's structure is within 0.1 Å of space group R3.", "The crystal's relaxation began in space group R3 with 36 atoms in the primitive cell, and didn't keep that symmetry.", "The magnetic order is undecided, since the lowest states are too close to rank with confidence."]}, "run_times": {"this_property": ["HSE06 single point with band energies (72 atoms, 4 k-points, bands at 4 k-points, spin-polarised): 3.4 min on 32 vCPUs (AMD EPYC)."]}}